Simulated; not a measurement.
{"film": "TaN", "face": "ε-TaN(10-11)", "precursor": "TaCp(CO)4", "co_reactants": ["(CH3)3CNH2"], "abbreviations": {"CpH": "cyclopentadiene, C5H6", "Cp": "cyclopentadienyl, C5H5"}, "about": "A calculated cycle of thermal atomic layer deposition (ALD), in growth on one face of the film itself, so it says nothing of nucleation on another material. Its values are calculated, and use a measurement only where they say so. The precursor and the process may never have been tried, and volatility wasn't calculated. * marks an adsorbed species, (g) a gas and (s) a solid. Formulas show which atoms are joined, and no multiple bonds.", "caveat": "In rev-vdW-DF2's tests of this slab with Cl, CO and an adatom, a finer k-mesh than the energies' moved an energy of adsorption by up to 0.02 eV (0.7%), a wider cell (where the site was the same) by 0.006 eV (0.3%), and more held layers by 0.03 eV (1.1%), where the percentages are of those energies' mean size. Vibrations are taken on a rigid slab, so by the reduced mass the stretch of a bond to one of its N, other than H's, can be a quarter or more too low. The film is taken to be this form of the crystal, though it may grow in another, or be amorphous.", "series": ["Thermal ALD on ε-TaN(10-11) with (CH3)3CNH2, in which the metal's precursor changes", "Thermal ALD on ε-TaN(10-11) from TaCp(CO)4, in which the co-reactant changes", "Thermal ALD from TaCp(CO)4 and (CH3)3CNH2, in which the film or its face changes"], "conditions": "TaCp(CO)4 at 10 Pa for 2 s, then (CH3)3CNH2 at 100 Pa for 10 s, each followed by 5 s in vacuum.", "method": {"slab": "The slab was cut from the crystal at rev-vdW-DF2's lattice (a = 5.210, c = 2.913 Å), and is 9.2 Å thick, with its lowest 58% of atoms held and N outermost. In rev-vdW-DF2 it had the lowest surface energy of 12 endings with the film's own formula, of 4 low-index faces that aren't polar, each in its smallest cell.", "dft": "Plane-wave PAW DFT in our DFT code. Each adsorbed fragment and each step was calculated alone on a slab about 11 to 14 Å wide. Learned potentials proposed poses and paths, and rev-vdW-DF2 gave the structures and the adsorbates' harmonic vibrations. r²SCAN+rVV10, optB88-vdW and RPBE are single points on those. optB88-vdW is close kin to rev-vdW-DF2, so their agreement shows little. RPBE has no dispersion, and can leave a molecule unbound on those structures, which acts as a false barrier to its landing, so its kinetics means little for bulky precursors.", "network": "The steps were listed by rule: the loss of each ligand, the scissions of small fragments, chosen transfers of H and of ligands, and the ways to volatile products. A step outside that list may be faster. A metal complex or silane that any of our cycles doses is taken only in the pose in which it lands, even where a step makes it on the face. Some have a form that is lower by 0.2 to about 2 eV, so such a step can be far too slow. A larger ligand breaks down only by the one or two routes that a rough search with the learned potential PET-MAD found easiest, and takes H in one order. That choice matters: for one Ru precursor, adding other cycles' carbon fragments cut the growth 7 to 600 times, and the precursor's own deposition thousands of times. On a nitride the metal can also take one NH3, or a fragment of it, which may have fewer H as ligands leave. It keeps that while its other ligands leave in one assumed order. The metal and its N then join a nitride as at a kink, bare or with one adsorbed O, or in the further run with one halogen, and nitrides can grow in every run. No N bridges two adsorbed metal atoms, and the slab's own N can be bonded to, but leaves only by way of the solid. An amine or a hydrazine gives the metal N only by breaking on the face. For crowding, species with only N, H and the metal count as a co-reactant's, whichever reactant brought their N.", "rates": "Harmonic transition-state theory, on the adsorbates' own modes less a saddle's lowest, with those under 50 cm⁻¹ raised to that, and ideal gases with their full entropy. There's no tunnelling, and equivalent paths count once. Diffusion and a molecule's landing in its adsorbed state are assumed to have no barrier. An atom joins or leaves a solid, with no barrier, as a bare adatom. On a flat face a lone one usually lies well above the solid, so the last ligand may leave more easily at a real step or island. A metal atom can also do so with one of the face's O, as at a kink, and in a further run with one halogen. Either can give etching, which may or may not be real. Where DFT's layers of a compound film's own elements, or of Al or Zn, gather into islands, atoms also pass straight between those and the solids, which can speed etching as well as growth, though a step's values are a lone adatom's. Other atoms first have to leave theirs.", "simulation": "Our own mean-field rate equations, with 15 sites a nm² and nothing fitted to measurements, ran from the clean face for up to 100 cycles. Residues can go on building up for thousands, so even a growth that isn't marked as still changing may later fall, or stop. By-products never return, one with a metal, Si or B but no C or H leaves no faster than its vapour pressure in that functional allows (where it isn't also a reactant, and the calculated solids and 100 Pa of O2 can make it up; RPBE's is often many powers of ten above the others', and can give false etching), and the face keeps its structure. In a cycle, residues stay on top and block the face, and a solid that their chemical potentials favour is only noted. The precursor was also run by itself, on the steps that all its cycles on this face share, and once more with its metal's carbides, nitrides, oxides and phosphides free to grow and one atomic layer of the film within reach. Any carbon of its own can also become graphite, with no barrier, in a third such run, and in no other. In those three its own O, and its N except on a nitride, are crowded as its other fragments are. No other solid has a surface of its own, so the model can miss the growth of an oxide that ends a real window. The cycles ended sooner only where they repeated exactly, or were very slow to integrate. Any others are marked as still changing if their deposit varied by over 5% plus 0.005 atoms a nm² in the last 30, unless they swing. A swing's mean can depend on the time steps. The metal and each calculated compound of the film's two elements can grow, with no barrier to nucleation or to mixing, though a bare metal atom reaches a compound only through its pure solid, and one atomic layer of the earlier film can react in each cycle, or in the whole of a reactant's run by itself. Many windows rest on that depth. Bare foreign adatoms that are under 1e-20 a site name no solid, unless the face also holds islands of them, or bare carbon chains.", "crowding": "A fragment's binding weakens as in DFT's layers of it, or of one with the same two or more atoms other than H, and steeply beyond the densest, which a small cell can make too sharp for a large ligand. Any other, and NH3, is raised by the layer's spreading pressure times its van der Waals footprint, and if it's volatile by at most its binding. Any attraction in DFT's layers is left out, unless single atoms gather into islands. A gas with a calculated vapour pressure counts as volatile above 1e-4 Pa, a sharp switch that can itself start or stop the growth. Only this cycle's own layers lend their curves, so another cycle on this face may crowd the same fragment differently. A molecule that may lie on top of the layer takes almost no room, so one that evaporates slowly can pile up past a layer. A metal complex's saddle is raised as its reactants are, and any other by the mean of its two sides. There are no hydrogen bonds between unlike species, so NH3 and H2O are hindered too much. In 5678 of our rev-vdW-DF2 calculations of a fragment or a saddle in a layer of another, made after this rule was chosen, the mean rise was 0.52 eV, and 0.80 eV by this rule, whose mean error was 0.50 eV (77% of the rises' mean size). 40% of those layers were of O, CO, Cl or F, and 75% on pure metals. A full layer can jam, since a step's products need their whole size in it, which can give a false lack of growth. Growth can be very sensitive to those sizes: making one residue 7% smaller cut one cycle's a hundredfold, and giving fragments that differ only in H their own sizes, in place of one, moved some onsets by over 200 K, in several functionals alike. The model also assumes that H crowds only H, that bare metal atoms crowd only each other, that a co-reactant's own O, N, halogen, Si, B, Al or Zn species crowd only each other (but for O beside a halide or oxide precursor), and that all the rest crowd each other. In DFT's layers those groups do crowd each other. The assumption stands in for a real layer's defects and for reactions on top of it, so the groups' amounts can add up to more than a real face holds. One further run has a single group. Where a layer was calculated in two cells, and its lone fragment binds more strongly in the wider one than in the narrower, that gain is left out, as is any smaller repulsion."}, "checks_against_measurements": ["This model missed our pass mark against published processes (70% of each outcome right, and temperatures within 50 K, better than guessing their median and 75% in order). So did an earlier version, whose cases guided its changes. It ran at its own doses, on flat faces, and is fitted to no case, but wasn't built blind to any. Growth counted, self-limited or not, at any temperature that the paper tried, unless one foreign solid stayed favoured. The figures are rev-vdW-DF2's. Its new cases are too few for a pass. Of 6 processes that grew the metal, it grew it in 3, but all of those are just old cases with one more dose. In 6 that grew an oxide or a nitride, it grew no metal, but nothing else either. For 7 precursors, its temperatures of decomposition were a mean 219 K from the published ones (42% of the absolute temperature; +162 K with its sign), or 120 K (23%; +40 K) if their carbon can become graphite, against 85 K for guessing their median. Many of the published ones are only upper bounds, and one is disputed. On the old cases, which are no test of the changes, it grew the metal in 19 of the 24 that did (RPBE in 4, and rev-vdW-DF2 in 2 if every adsorbate crowds every other), and wrongly in 3 of the 11 that didn't. It was off by 78 K (16%; +58 K) in 18 lowest reported temperatures of growth, against 47 K for guessing, and by 267 K (50%; +255 K) in 8 of decomposition, or 126 K (24%; +37 K) with graphite, against 86 K. Temperatures outside 50 to 650 °C count as those ends, and without graphite 9 of the 15 precursors didn't decompose below 650 °C. Most of the processes that grew the metal burn the ligands of Ru, Rh or Ir, and none confirms the model's growth from a chloride, or of a silicide or an aluminide.", "The model also missed our pass mark on published processes for Co, Cu, Ni, Pt, W and four nitrides, with no silicide or aluminide among them. They were listed beforehand, but the model was then changed after runs on closely related cycles, and a few weren't calculated. In rev-vdW-DF2 it grew the metal in 13 of 15 that did (7 if every adsorbate crowds every other, and 4 in RPBE), though two of those were only a Cu precursor's own decomposition. The count stayed at 13 until more of nitrogen's steps were added, which made it 14, but that came after these results had been seen, so the gain is no test. It grew the metal in just 2 of 12 more that had been set aside as poorer tests. It grew a conducting nitride in 2 of 10 that did, and only from 450 °C. Of 28 that gave an oxide, another nitride or nothing, it wrongly grew the conductor in 11 (4 with that crowding), and nothing in 14. With O₂ or O₃ as the only co-reactant, all 12 processes of Co, Cu, Ni and W really gave oxides, but it gave the metal in 7. It was off by a mean 122 K (23% of the absolute temperature; +89 K with its sign) in 11 lowest reported temperatures of growth, most of all on the nitrides, against 79 K for guessing their median. In 11 temperatures of decomposition, many only bounds and none on Cu or Ni, it was off by 264 K (51%; +264 K), or 135 K (26%; +84 K) with graphite, against 66 K. Those figures count as 650 °C the 2 that didn't grow below that, and the 7 that didn't decompose (1 with graphite).", "Against the tabulated enthalpies of 26 whole reactions of 12 precursors (halides, carbonyls and RuO₄), for each molecule of precursor, the mean absolute error was 1.57 eV (47% of the mean size) in rev-vdW-DF2, 1.59 (47%) in r²SCAN+rVV10, 1.94 (57%) in optB88-vdW and 1.76 (52%) in RPBE. Every one was too far uphill in every method, so the methods' spread doesn't show this error. VASP repeated three of them in all but RPBE, and was a further 0.05 to 0.36 eV uphill (2% to 13% of the error). In rev-vdW-DF2, 93 differences between them of over 0.3 eV (5.1 on average) were 15% off, and 95% had the right sign. So rev-vdW-DF2 missed our pass mark (0.5 eV and 15%). For 3 that burn two precursors' ligands, the mean absolute error was 5.53 eV (8.9% of the mean size) in rev-vdW-DF2, 4.46 (7.1%) in r²SCAN+rVV10, 5.67 (9.1%) in optB88-vdW and 4.88 (7.8%) in RPBE. So rev-vdW-DF2 missed our pass mark (the same).", "Against 15 barriers of small molecules on Ru, Rh, Ir and NiAl, derived from measurements (three are those of functionals that match molecular beams, one of them RPBE), the mean absolute error was 0.41 eV (46% of the mean size) in rev-vdW-DF2, 0.50 (55%) in r²SCAN+rVV10, 0.35 (39%) in optB88-vdW and 0.16 (18%) in RPBE. On average rev-vdW-DF2 put the 7 from the gas 0.56 eV (77%) too low, the 5 splittings on the surface 0.29 eV (31%) too low and the 3 recombinations 0.28 eV (22%) too high. In rev-vdW-DF2, 29 differences between them of over 0.2 eV (0.87 on average) were 58% off, and 86% had the right sign. So rev-vdW-DF2 missed our pass mark (0.2 eV and 25%, with differences under 50% off and 85% right in sign). RPBE met it. Trends between faces are barely tested. No measured case had a halogen, a precursor or a large ligand, or was on Mo or a silicide.", "Against 9 binding energies of H, O and small molecules on Ru, Rh and Ir, derived from measurements, the mean absolute error was 0.33 eV (29% of the mean size) in rev-vdW-DF2, 0.49 (43%) in r²SCAN+rVV10, 0.33 (29%) in optB88-vdW and 0.29 (25%) in RPBE. In rev-vdW-DF2, all of them were too strong. RPBE's error is mostly that of NH₃ and two alkanes, which it binds too weakly or not at all. In rev-vdW-DF2, 7 differences between them of over 0.2 eV (0.61 on average) were 25% off, and 100% had the right sign. So rev-vdW-DF2 missed our pass mark (0.2 eV and 25%, with differences under 50% off and 85% right in sign). Trends between faces are barely tested. No measured case had a halogen, a precursor or a large ligand, or was on Mo or a compound."], "this_network": {"fragments": 127, "steps": {"with a saddle": 209, "with no saddle on their lowest proposed path": 4, "with an estimated top": 4, "dropped, since a fragment of theirs falls apart by itself": 2}, "layers": 19}, "how_steps_are_given": "Each functional's list is the reaction energy and the barrier (electronic, in eV), and log10 of the rate constant per second at 200, 300 and 400 °C. All are for the bare face, and count from reactants that lie apart, so crowding changes them. A rate is the constant times each reactant's coverage, and a landing's is for one site at its dose's pressure. The bonds and the prefactor are rev-vdW-DF2's, and the prefactor goes with the electronic barrier at 300 °C. The lists of fastest steps rank only scissions, chosen transfers and desorption, and not additions or most other reverse steps, which may be faster.", "cycle": {"simulation": "rev-vdW-DF2's at 400 °C", "outcome": "no growth of TaN, with solid TaC favoured", "route": "A closed route for one unit of film, which doesn't run at any useful rate. It's pieced together from the commonest steps in any of that simulation's cycles, with a preference for taking up a co-reactant and for ordinary by-products.", "net": {"reaction": "TaCp(CO)4(g) + (CH3)3CNH2(g) → TaN(s) + CpH(g) + CH3C(CH2)CH3(g) + 1/2 CH2CCH2(g) + 3/2 CO2(g) + CO(g)", "electronic energy, and free energy at 200, 300 and 400 °C with each gas at 1 bar, in eV": {"rev-vdW-DF2": [0.0, -2.17, -2.57, -2.97], "r²SCAN+rVV10": [0.02, -2.15, -2.55, -2.95], "optB88-vdW": [0.0, -2.17, -2.57, -2.97], "RPBE": [-0.15, -2.33, -2.73, -3.12]}, "agreement": "The functionals agree on the sign at 300 °C, where they differ by up to 0.18 eV, or 7% of its mean size."}, "doses": [{"dose": "TaCp(CO)4", "sum": "TaN(s) + TaCp(CO)4(g) + 2 H* → Ta2N(s) + CpH(g) + 3/2 CO2(g) + 1/2 CH2CC* + CO(g)", "steps": [{"step": "TaCp(CO)4(g) → TaCp(CO)4*", "rev-vdW-DF2": [-3.77, 0.0, 3.6, 3.6, 3.6], "r²SCAN+rVV10": [-4.39, 0.0, 3.6, 3.6, 3.6], "optB88-vdW": [-3.9, 0.0, 3.6, 3.6, 3.6], "RPBE": [-1.18, 0.0, 3.6, 3.6, 3.6]}, {"step": "TaCp(CO)4* + H* → Ta(CO)4* + CpH*", "note": "Its top isn't a converged saddle, but is held where a learned potential's was.", "rev-vdW-DF2": [-1.39, 4.5, 6.2, 7.4], "r²SCAN+rVV10": [-1.45, 0.95, 3.6, 5.5, 6.8], "optB88-vdW": [-1.23, 0.8, 5.2, 6.8, 8.0], "RPBE": [-1.18, 0.57, 7.6, 8.8, 9.6], "log10_prefactor": 13.8}, {"step": "Ta(CO)4* → Ta(CO)3* + CO*", "rev-vdW-DF2": [-0.62, 0.35, 8.8, 9.4, 9.8], "r²SCAN+rVV10": [-0.73, 0.4, 8.2, 8.9, 9.4], "optB88-vdW": [-0.55, 0.37, 8.6, 9.2, 9.7], "RPBE": [-0.18, 0.48, 7.4, 8.2, 8.8], "bonds_at_the_saddle": "Ta–C 2.67 Å", "log10_prefactor": 12.5}, {"step": "Ta(CO)3* → Ta(CO)2* + CO*", "rev-vdW-DF2": [-0.09, 0.35, 8.7, 9.4, 9.8], "r²SCAN+rVV10": [-0.18, 0.39, 8.3, 9.0, 9.5], "optB88-vdW": [-0.05, 0.36, 8.7, 9.3, 9.8], "RPBE": [0.33, 0.44, 7.7, 8.5, 9.1], "bonds_at_the_saddle": "Ta–C 2.97 Å", "log10_prefactor": 12.4}, {"step": "CpH* → CpH(g)", "rev-vdW-DF2": [2.67, 2.67, -9.7, -4.8, -1.3], "r²SCAN+rVV10": [3.07, 3.07, -13.9, -8.2, -4.3], "optB88-vdW": [2.64, 2.64, -9.3, -4.4, -1.1], "RPBE": [1.21, 1.21, 5.9, 8.1, 9.6], "log10_prefactor": 18.7}, {"step": "Ta(CO)2* → Ta(CO)* + CO*", "rev-vdW-DF2": [0.82, 0.84, 4.1, 5.7, 6.8], "r²SCAN+rVV10": [0.85, 0.97, 2.8, 4.7, 6.0], "optB88-vdW": [0.81, 0.81, 4.2, 5.7, 6.9], "RPBE": [0.92, 0.92, 2.9, 4.7, 6.0], "bonds_at_the_saddle": "Ta–C 3.21 Å", "log10_prefactor": 13.0}, {"step": "Ta(CO)* → Ta* + CO*", "rev-vdW-DF2": [1.1, 1.11, 1.6, 3.7, 5.2], "r²SCAN+rVV10": [1.29, 1.36, -0.8, 1.7, 3.6], "optB88-vdW": [1.05, 1.05, 2.1, 4.2, 5.6], "RPBE": [1.08, 1.08, 1.8, 3.9, 5.4], "bonds_at_the_saddle": "Ta–C 3.25 Å", "log10_prefactor": 13.5}, {"step": "CO* → C* + O*", "times": "3/2", "rev-vdW-DF2": [-1.32, 0.71, 5.7, 7.0, 7.9], "r²SCAN+rVV10": [-1.44, 0.67, 6.1, 7.4, 8.2], "optB88-vdW": [-1.43, 0.67, 6.2, 7.4, 8.3], "RPBE": [-1.41, 0.77, 5.1, 6.5, 7.5], "bonds_at_the_saddle": "C–O 2.11 Å", "log10_prefactor": 13.3}, {"step": "CO* + O* → CO2*", "times": "3/2", "rev-vdW-DF2": [0.91, 1.03, 2.0, 4.0, 5.3], "r²SCAN+rVV10": [0.93, 1.07, 1.5, 3.6, 5.0], "optB88-vdW": [0.98, 1.07, 1.6, 3.6, 5.0], "RPBE": [0.87, 0.99, 2.4, 4.3, 5.6], "bonds_at_the_saddle": "C–O 1.81 Å", "log10_prefactor": 13.0}, {"step": "CO2* → CO2(g)", "times": "3/2", "rev-vdW-DF2": [2.57, 2.57, -10.5, -5.7, -2.4], "r²SCAN+rVV10": [2.9, 2.9, -14.0, -8.6, -4.8], "optB88-vdW": [2.61, 2.61, -10.8, -6.0, -2.6], "RPBE": [1.56, 1.56, 0.3, 3.2, 5.2], "log10_prefactor": 16.9}, {"step": "CO* → CO(g)", "rev-vdW-DF2": [1.96, 1.96, -3.5, 0.1, 2.5], "r²SCAN+rVV10": [2.15, 2.15, -5.5, -1.6, 1.1], "optB88-vdW": [1.94, 1.94, -3.2, 0.3, 2.7], "RPBE": [1.22, 1.22, 4.4, 6.6, 8.1], "log10_prefactor": 17.3}, {"step": "C* + H* → CH*", "times": "1/2", "rev-vdW-DF2": [-0.56, 1.34, -0.5, 1.9, 3.7], "r²SCAN+rVV10": [-0.63, 1.42, -1.4, 1.2, 3.0], "optB88-vdW": [-0.54, 1.35, -0.6, 1.8, 3.6], "RPBE": [-0.64, 1.34, -0.5, 1.9, 3.7], "bonds_at_the_saddle": "C–H 1.90 Å", "log10_prefactor": 13.7}, {"step": "CH* + H* → CH2*", "times": "1/2", "rev-vdW-DF2": [0.75, 1.12, 1.4, 3.5, 4.9], "r²SCAN+rVV10": [0.84, 1.21, 0.4, 2.7, 4.2], "optB88-vdW": [0.77, 1.13, 1.2, 3.4, 4.8], "RPBE": [0.71, 1.09, 1.7, 3.7, 5.1], "bonds_at_the_saddle": "C–H 1.66 Å", "log10_prefactor": 13.3}, {"step": "2 C* → C2*", "times": "1/2", "rev-vdW-DF2": [-1.11, 2.26, -11.2, -7.0, -4.0], "r²SCAN+rVV10": [-1.16, 2.45, -13.3, -8.7, -5.5], "optB88-vdW": [-1.01, 2.31, -11.7, -7.4, -4.4], "RPBE": [-0.95, 2.25, -11.1, -6.9, -3.9], "bonds_at_the_saddle": "C–C 2.70 Å", "log10_prefactor": 12.9}, {"step": "C2* + CH2* → CH2CC*", "times": "1/2", "rev-vdW-DF2": [0.0, 1.45, -2.7, 0.1, 2.0], "r²SCAN+rVV10": [0.1, 1.51, -3.3, -0.5, 1.5], "optB88-vdW": [0.0, 1.4, -2.2, 0.5, 2.3], "RPBE": [-0.12, 1.35, -1.7, 0.9, 2.7], "bonds_at_the_saddle": "C–C 2.32 Å", "log10_prefactor": 12.8}, {"step": "Ta* → Ta(s)", "reaction_energy_eV": {"rev-vdW-DF2": -1.59, "r²SCAN+rVV10": -1.78, "optB88-vdW": -1.56, "RPBE": -1.72}}, {"step": "2 TaN(s) → Ta2N(s) + N*", "times": "1/2", "reaction_energy_eV": {"rev-vdW-DF2": 0.68, "r²SCAN+rVV10": 0.75, "optB88-vdW": 0.69, "RPBE": 0.36}}, {"step": "2 Ta(s) + N* → Ta2N(s)", "times": "1/2", "reaction_energy_eV": {"rev-vdW-DF2": -1.49, "r²SCAN+rVV10": -1.56, "optB88-vdW": -1.39, "RPBE": -1.14}}]}, {"dose": "(CH3)3CNH2", "sum": "Ta2N(s) + (CH3)3CNH2(g) + 1/2 CH2CC* → 2 TaN(s) + CH3C(CH2)CH3(g) + 1/2 CH2CCH2(g) + 2 H*", "steps": [{"step": "(CH3)3CNH2(g) → (CH3)3CNH2*", "rev-vdW-DF2": [-1.96, 0.0, 5.0, 4.9, 4.9], "r²SCAN+rVV10": [-2.16, 0.0, 5.0, 4.9, 4.9], "optB88-vdW": [-2.07, 0.0, 5.0, 4.9, 4.9], "RPBE": [-1.05, 0.0, 5.0, 4.9, 4.9]}, {"step": "(CH3)3CNH2* → CH3C(CH3)CH3* + NH2*", "note": "In DFT further bonds parted beyond its top.", "rev-vdW-DF2": [-0.98, 1.18, 2.8, 4.8, 6.1], "r²SCAN+rVV10": [-1.14, 1.28, 1.7, 3.8, 5.3], "optB88-vdW": [-1.01, 1.13, 3.4, 5.2, 6.5], "RPBE": [-0.53, 1.23, 2.4, 4.4, 5.8], "bonds_at_the_saddle": "C–N 2.50 Å", "log10_prefactor": 15.1}, {"step": "CH3C(CH3)CH3* → CH3C(CH2)CH3* + H*", "rev-vdW-DF2": [-1.21, 0.11, 12.6, 12.7, 12.8], "r²SCAN+rVV10": [-1.29, 0.18, 11.9, 12.1, 12.2], "optB88-vdW": [-1.13, 0.12, 12.5, 12.6, 12.7], "RPBE": [-0.89, 0.06, 13.0, 13.1, 13.1], "bonds_at_the_saddle": "C–H 1.47 Å", "log10_prefactor": 13.7}, {"step": "CH3C(CH2)CH3* → CH3C(CH2)CH3(g)", "rev-vdW-DF2": [1.93, 1.93, -2.0, 1.5, 3.9], "r²SCAN+rVV10": [2.23, 2.23, -5.2, -1.2, 1.7], "optB88-vdW": [1.9, 1.9, -1.7, 1.7, 4.1], "RPBE": [0.57, 0.57, 12.5, 13.1, 13.1], "log10_prefactor": 18.4}, {"step": "NH2* → NH* + H*", "rev-vdW-DF2": [-0.64, 1.0, 4.3, 5.8, 6.9], "r²SCAN+rVV10": [-0.66, 1.03, 3.9, 5.5, 6.7], "optB88-vdW": [-0.66, 1.06, 3.6, 5.3, 6.5], "RPBE": [-0.55, 1.1, 3.2, 4.9, 6.2], "bonds_at_the_saddle": "N–H 1.44 Å", "log10_prefactor": 14.6}, {"step": "NH* → H* + N*", "rev-vdW-DF2": [-0.04, 1.58, -2.6, 0.1, 2.0], "r²SCAN+rVV10": [-0.03, 1.64, -3.1, -0.3, 1.6], "optB88-vdW": [-0.07, 1.62, -3.0, -0.2, 1.8], "RPBE": [-0.02, 1.62, -2.9, -0.2, 1.8], "bonds_at_the_saddle": "N–H 1.46 Å", "log10_prefactor": 14.1}, {"step": "CH2CC* + H* → CH2CCH*", "times": "1/2", "rev-vdW-DF2": [-0.02, 1.04, 2.2, 4.1, 5.5], "r²SCAN+rVV10": [-0.1, 1.07, 2.0, 3.9, 5.3], "optB88-vdW": [0.01, 1.06, 2.0, 4.0, 5.3], "RPBE": [0.0, 1.04, 2.3, 4.2, 5.5], "bonds_at_the_saddle": "C–H 1.76 Å", "log10_prefactor": 13.3}, {"step": "CH2CCH* + H* → CH2CCH2*", "times": "1/2", "rev-vdW-DF2": [0.77, 1.23, 0.2, 2.5, 4.1], "r²SCAN+rVV10": [0.81, 1.28, -0.3, 2.0, 3.7], "optB88-vdW": [0.8, 1.23, 0.2, 2.5, 4.1], "RPBE": [0.74, 1.2, 0.5, 2.8, 4.3], "bonds_at_the_saddle": "C–H 1.64 Å", "log10_prefactor": 13.3}, {"step": "CH2CCH2* → CH2CCH2(g)", "times": "1/2", "rev-vdW-DF2": [3.44, 3.44, -18.1, -11.8, -7.4], "r²SCAN+rVV10": [3.84, 3.84, -22.4, -15.3, -10.4], "optB88-vdW": [3.39, 3.39, -17.6, -11.4, -7.0], "RPBE": [2.33, 2.33, -6.2, -2.0, 1.0], "log10_prefactor": 18.5}, {"step": "Ta2N(s) + N* → 2 TaN(s)", "reaction_energy_eV": {"rev-vdW-DF2": -0.68, "r²SCAN+rVV10": -0.75, "optB88-vdW": -0.69, "RPBE": -0.36}}]}]}, "competing_reactions": {"fastest_steps_of_each_reactant_and_ligand": {"TaCp(CO)4*": [{"step": "TaCp(CO)4* → Ta(CO)4* + (Cp)*", "rev-vdW-DF2": [-2.02, 0.31, 9.7, 10.3, 10.8], "r²SCAN+rVV10": [-2.11, 0.34, 9.4, 10.1, 10.5], "optB88-vdW": [-1.85, 0.33, 9.6, 10.2, 10.7], "RPBE": [-1.65, 0.39, 8.9, 9.7, 10.2], "bonds_at_the_saddle": "Ta–C 2.78 Å", "log10_prefactor": 13.1}, {"step": "TaCp(CO)4* → TaCp(CO)3* + CO*", "rev-vdW-DF2": [-2.38, 0.51, 8.3, 9.3, 10.0], "r²SCAN+rVV10": [-2.57, 0.6, 7.4, 8.6, 9.4], "optB88-vdW": [-2.19, 0.46, 8.8, 9.8, 10.4], "RPBE": [-1.7, 0.33, 10.3, 11.0, 11.4], "bonds_at_the_saddle": "Ta–C 2.82 Å", "log10_prefactor": 13.8}, {"step": "TaCp(CO)4* → Ta(cyclo[CCHCHCHCH])(CO)4* + H*", "rev-vdW-DF2": [-1.45, 0.65, 7.4, 8.5, 9.2], "r²SCAN+rVV10": [-1.47, 0.75, 6.3, 7.6, 8.5], "optB88-vdW": [-1.33, 0.71, 6.7, 7.9, 8.8], "RPBE": [-1.0, 0.52, 8.8, 9.6, 10.2], "bonds_at_the_saddle": "C–H 1.40 Å", "log10_prefactor": 14.2}, {"step": "TaCp(CO)4* → TaCp(CO)4(g)", "rev-vdW-DF2": [3.77, 3.77, -20.4, -13.4, -8.4], "r²SCAN+rVV10": [4.39, 4.39, -27.1, -18.9, -13.1], "optB88-vdW": [3.9, 3.9, -21.9, -14.6, -9.5], "RPBE": [1.18, 1.18, 7.1, 9.3, 10.9], "log10_prefactor": 19.7}], "(CH3)3CNH2*": [{"step": "(CH3)3CNH2* → (CH3)3CNH* + H*", "rev-vdW-DF2": [-1.09, 0.82, 6.1, 7.3, 8.2], "r²SCAN+rVV10": [-1.16, 5.7, 7.0, 7.9], "optB88-vdW": [-1.12, 0.85, 5.7, 7.0, 7.9], "RPBE": [-0.76, 0.87, 5.5, 6.8, 7.8], "bonds_at_the_saddle": "N–H 1.35 Å", "log10_prefactor": 14.5}, {"step": "(CH3)3CNH2* → CH3C(CH3)CH3* + NH2*", "values": "as above"}, {"step": "(CH3)3CNH2* → (CH3)3CNH2(g)", "rev-vdW-DF2": [1.96, 1.96, -2.6, 0.8, 3.2], "r²SCAN+rVV10": [2.16, 2.16, -4.7, -0.9, 1.7], "optB88-vdW": [2.07, 2.07, -3.8, -0.1, 2.4], "RPBE": [1.05, 1.05, 7.1, 8.8, 10.0], "log10_prefactor": 18.0}], "(Cp)*": [{"step": "(Cp)* → cyclo[CCHCHCHCH]* + H*", "rev-vdW-DF2": [-0.78, 0.79, 6.0, 7.3, 8.2], "r²SCAN+rVV10": [-0.8, 0.83, 5.5, 6.9, 7.9], "optB88-vdW": [-0.82, 0.78, 6.1, 7.3, 8.2], "RPBE": [-0.88, 0.81, 5.7, 7.1, 8.0], "bonds_at_the_saddle": "C–H 1.72 Å", "log10_prefactor": 14.2}], "CO*": [{"step": "CO* → C* + O*", "values": "as above"}, {"step": "CO* → CO(g)", "values": "as above"}]}, "the_precursor_alone": {"about": "One dose and purge of the precursor on the clean face at 400 °C, in rev-vdW-DF2's simulation.", "gases_given_off_less_taken_up_per_nm2": {"CO(g)": 14, "TaCp(CO)4(g)": -3.6, "H2(g)": 2.3, "CO2(g)": 0.051}, "left_on_each_nm2": {"Ta(cyclo[CCHCHCHCH])*": 3.2, "CHCC*": 0.63, "C2*": 0.19, "O*": 0.19, "H*": 0.054}, "one_of_its_routes": "TaCp(CO)4(g) → Ta(cyclo[CCHCHCHCH])* + 4 CO(g) + 1/2 H2(g)", "steps": [{"step": "TaCp(CO)4(g) → TaCp(CO)4*", "values": "as above"}, {"step": "TaCp(CO)4* → Ta(CO)4* + (Cp)*", "values": "as above"}, {"step": "Ta(CO)4* → Ta(CO)3* + CO*", "values": "as above"}, {"step": "Ta(CO)3* → Ta(CO)2* + CO*", "values": "as above"}, {"step": "Ta(CO)2* + (Cp)* → TaCp(CO)2*", "rev-vdW-DF2": [0.0, 1.12, 1.8, 4.0, 5.5], "r²SCAN+rVV10": [0.16, 1.34, -0.5, 2.0, 3.8], "optB88-vdW": [-0.1, 0.97, 3.4, 5.3, 6.6], "RPBE": [-0.74, 0.58, 7.6, 8.7, 9.5], "bonds_at_the_saddle": "Ta–C 2.64 Å", "log10_prefactor": 13.8}, {"step": "TaCp(CO)2* → TaCp(CO)* + CO*", "rev-vdW-DF2": [-0.47, 0.04, 12.3, 12.4, 12.4], "r²SCAN+rVV10": [-0.52, 0.07, 12.0, 12.1, 12.2], "optB88-vdW": [-0.46, 0.04, 12.4, 12.4, 12.5], "RPBE": [-0.33, 0.0, 12.9, 12.9, 12.9], "bonds_at_the_saddle": "Ta–C 2.68 Å", "log10_prefactor": 12.8}, {"step": "TaCp(CO)* → Ta(Cp)* + CO*", "rev-vdW-DF2": [1.08, 1.4, -1.1, 1.5, 3.3], "r²SCAN+rVV10": [1.14, 1.56, -2.8, 0.1, 2.1], "optB88-vdW": [1.09, 1.36, -0.6, 1.9, 3.6], "RPBE": [1.13, 1.26, 0.4, 2.7, 4.3], "bonds_at_the_saddle": "Ta–O 2.86 Å", "log10_prefactor": 13.8}, {"step": "Ta(Cp)* → Ta(cyclo[CCHCHCHCH])* + H*", "rev-vdW-DF2": [-0.44, 0.62, 7.0, 8.0, 8.7], "r²SCAN+rVV10": [-0.5, 0.66, 6.6, 7.7, 8.4], "optB88-vdW": [-0.4, 0.68, 6.4, 7.5, 8.3], "RPBE": [-0.2, 0.75, 5.7, 6.9, 7.7], "bonds_at_the_saddle": "C–H 1.51 Å", "log10_prefactor": 13.5}, {"step": "CO* → CO(g)", "times": "4", "values": "as above"}, {"step": "2 H* → H2(g)", "times": "1/2", "note": "No minimum was found for H2*, whose pieces stand for it.", "rev-vdW-DF2": [1.92, 1.92, -4.5, -1.0, 1.4], "r²SCAN+rVV10": [2.09, 2.09, -6.3, -2.5, 0.2], "optB88-vdW": [1.9, 1.9, -4.3, -0.9, 1.6], "RPBE": [1.61, 1.61, -1.2, 1.7, 3.8], "log10_prefactor": 15.9}]}, "by_thermodynamics": {"about": "Each reactant's most favourable overall reaction by itself or with the film, whatever its rate, among the calculated solids and this network's gases, by rev-vdW-DF2's free energy at 300 °C.", "TaCp(CO)4": {"reaction": "18/5 TaN(s) + TaCp(CO)4(g) → 4/5 Ta2O5(s) + 3/5 Ta5N6(s) + 31/4 C(s) + 5/4 CH4(g)", "electronic energy, and free energy at 200, 300 and 400 °C with each gas at 1 bar, in eV": {"rev-vdW-DF2": [-11.16, -10.56, -10.43, -10.29], "r²SCAN+rVV10": [-12.06, -11.46, -11.33, -11.19], "optB88-vdW": [-11.65, -11.06, -10.92, -10.78], "RPBE": [-8.69, -8.1, -7.96, -7.82]}, "agreement": "The functionals agree on the sign at 300 °C, where they differ by up to 3.37 eV, or 33% of its mean size."}, "(CH3)3CNH2": {"reaction": "5 TaN(s) + (CH3)3CNH2(g) → Ta5N6(s) + 5/4 C(s) + 11/4 CH4(g)", "electronic energy, and free energy at 200, 300 and 400 °C with each gas at 1 bar, in eV": {"rev-vdW-DF2": [-1.38, -2.75, -2.98, -3.21], "r²SCAN+rVV10": [-1.36, -2.74, -2.97, -3.19], "optB88-vdW": [-1.55, -2.92, -3.15, -3.38], "RPBE": [-1.31, -2.68, -2.91, -3.14]}, "agreement": "The functionals agree on the sign at 300 °C, where they differ by up to 0.24 eV, or 8% of its mean size."}}, "decomposition_in_the_gas": {"method": "Single points in Gaussian bases in our DFT code, on PBE0-D3(BJ) structures, for the single steps that a search with the learned potential OrbMol-v2 found likeliest. Saddles have transition-state theory's rates, and bonds that break without one a ceiling, from rejoining at every collision. The rates are for 10 Pa of the vapour in 100 Pa of N2, and are forward ones alone, so less is lost where the products rejoin. Surfaces, chains and routes of several steps aren't counted, and can be far faster. Against 5 measured rates of silanes' and aluminium alkyls' eliminations at high pressure, the rates were off by a mean factor of 18.1 in ωB97M-V, 19.8 in PBE0-D3(BJ) and 86.0 in r²SCAN-D4. As free-energy barriers, in ωB97M-V, 8 differences between them of over 0.2 eV (0.68 on average) were 29% off, and 100% had the right sign. So ωB97M-V missed our pass mark (tenfold, with differences under 50% off and 85% right in sign). No transition metal's rate was checked, nor the slowing at low pressure. These rates aren't in the simulation.", "TaCp(CO)4": {"fastest_at_400_°C": "TaCp(CO)4 → TaCp(CO)3 + CO", "doubts": ["Some of these results are doubtful; see the notes after them."], "log10 of a ceiling on the calculated channels' forward rate per second at 200, 300 and 400 °C": {"ωB97M-V": [-0.8, 2.6, 4.9], "PBE0-D3(BJ)": [-5.3, -1.1, 1.8], "r²SCAN-D4": [-6.6, -2.2, 0.9], "ωB97M(2)": [-4.7, -0.6, 2.2], "CCSD(T)": [-3.4, 0.5, 3.1]}, "notes_on_the_results": {"doubts": ["The fastest channel, TaCp(CO)4 → TaCp(CO)3 + CO, needs a change of spin, so its real rate may be lower by many powers of ten."]}}, "(CH3)3CNH2": {"fastest_at_400_°C": "(CH3)3CNH2 → CH3C(CH3)NH2 + CH3", "log10 of a ceiling on the calculated channels' forward rate per second at 200, 300 and 400 °C": {"ωB97M-V": [-17.9, -11.6, -7.0], "PBE0-D3(BJ)": [-16.1, -9.9, -5.6], "r²SCAN-D4": [-13.8, -7.9, -3.9], "ωB97M(2)": [-18.6, -12.3, -7.6], "CCSD(T)": [-18.3, -11.8, -7.1]}}}}, "simulated_growth": {"about": "Simulated every 25 °C. Growth is the metal's atoms a nm² in the last cycle, and counts from 0.15. It's unlimited, as in chemical vapour deposition, if it's over 30 or if a dose of the precursor by itself still deposits over a quarter as much after 200 to 1,900 s of it, on the shared steps, which lack any traps or routes that this cycle's add. That deposit may then still be changing, by tenfold or more. What one reactant deposits otherwise is named at about that share, and etching is a net loss of the metal. Such rates assume an endless supply of gas. Self-limited growth needn't be saturated, since the cycle may clear the residues that stop a reactant by itself. A window is where growth is self-limited, the metal's share of the deposit is within 9 at.% of the film's, the precursor doesn't go on depositing with its residues, and no foreign solid is named. One is named only if it's favoured at the end of every dose (in unlimited growth, of the precursor's), among the elements and the incomplete set of compounds, nearly all binary, that were calculated. The face also has to hold over one atom a nm² of each of its foreign elements, even if only in whole ligands, so a solid may be favoured within a window too. Of several, the one that gains most for each of its atoms is named, though another may be more stable. All four functionals put every checked deposition from a halide, a carbonyl or RuO4 too far uphill, by about half of its enthalpy's mean size, so a lack of growth, or etching, may be false even where they agree.", "doubt": "On a nitride the model has only some of the states through which a real cycle may run, and the metal has to lose its halogens and organic ligands before it joins the film. That can decide the outcome, so a lack of growth may be false. As the precursor lands, a ligand already lets go of much of its hold on the metal, so its binding includes that, and its first barriers aren't those of the whole molecule. Whether a search finds such a form is partly chance, and can make similar precursors' binding differ by over 2 eV. The precursor's carbon has no sink in the model's main runs, so any that stays shuts the face, and limits the growth by assumption. A lack of deposition by the precursor alone, or a window's upper end, is therefore no sign that it's stable. In the other limit, if its carbon can also become graphite with no barrier, which may be too easy, the precursor alone first goes on depositing at 600 °C in rev-vdW-DF2. Only bare C atoms and chains become graphite, so any other fragments can jam the face, and delay that by over 100 K.", "rev-vdW-DF2": {"outcomes": {"50 to 225 °C": "no growth of TaN, with solid C favoured", "250 to 275 °C": "no growth of TaN, with solid TaC favoured", "300 °C": "no growth of TaN, with solid C favoured", "325 to 350 °C": "no growth of TaN, with solid TaC favoured", "375 °C": "no growth of TaN", "400 to 650 °C": "no growth of TaN, with solid TaC favoured"}, "°C": [100, 150, 200, 250, 300, 350, 400], "Ta in a cycle": [0, 0, 0, 0, 0, 0, 0], "N in a cycle": [0, 0, 0, 0, 0, 0, 0], "Ta from the precursor alone, with no sink for its carbon": [0, 0, 0, 0, 0, 0, 0], "Ta from the precursor alone, if its residues can form solids, and its carbon graphite, with no barrier": [0, 0, 0, 0, 0.0087, 0, 0], "still_changing_in_the_last_cycle": "475 °C", "C left in broken ligands by its first dose": [0.2, 1.2, 2.3, 2.4, 3.3, 13, 18], "at_400_°C_where_the_cycles_give_no_growth": {"left_on_each_nm2": {"Ta(cyclo[CCHCHCHCH])*": 3.2, "CHCC*": 0.93, "C2*": 0.19, "O*": 0.18}, "most_limiting_step": "Ta(cyclo[CCHCHCHCH])* → Ta* + cyclo[CCHCHCHCH]*, in the dose and purge of (CH3)3CNH2. Its barrier on the bare face is 2.51 eV. Made ten times faster both ways, it raises the growth a few cycles later from 0.00089 to 0.0087, the most of 6 tried that pile up no residue. Over the last 20 of 200 more cycles the mean growth is 0.0052 with that haste, and 0.00084 without. It makes a bare adatom, which real growth may not need."}}, "r²SCAN+rVV10": {"outcomes": {"50 to 350 °C": "no growth of TaN, with solid C favoured", "375 °C": "no growth of TaN, with solid TaC favoured", "400 to 425 °C": "no growth of TaN, with solid C favoured", "450 to 650 °C": "no growth of TaN, with solid TaC favoured"}, "°C": [100, 150, 200, 250, 300, 350, 400], "Ta in a cycle": [0, 0, 0, 0, 0, 0, 0], "N in a cycle": [0, 0, 0, 0, 0, 0, 0], "Ta from the precursor alone, with no sink for its carbon": [0, 0, 0, 0, 0, 0, 0], "Ta from the precursor alone, if its residues can form solids, and its carbon graphite, with no barrier": [0, 0, 0, 0, 0, 0, 0], "still_changing_in_the_last_cycle": "525 °C", "C left in broken ligands by its first dose": [0.32, 1.4, 2.6, 2.8, 2.3, 6.4, 16], "at_400_°C_where_the_cycles_give_no_growth": {"left_on_each_nm2": {"Ta(cyclo[CCHCHCHCH])*": 3.1, "CHCC*": 1.3, "N*": 0.51}, "most_limiting_step": "Ta(cyclo[CCHCHCHCH])* → Ta* + cyclo[CCHCHCHCH]*, in the dose and purge of (CH3)3CNH2. Its barrier on the bare face is 2.64 eV. Made ten times faster both ways, it raises the growth a few cycles later from 8.2e-05 to 0.00081, the most of 7 tried that pile up no residue. Over the last 20 of 200 more cycles the mean growth is 0.00078 with that haste, and 8.1e-05 without. It makes a bare adatom, which real growth may not need."}}, "optB88-vdW": {"outcomes": {"50 to 325 °C": "no growth of TaN, with solid C favoured", "350 to 650 °C": "no growth of TaN, with solid TaC favoured"}, "°C": [100, 150, 200, 250, 300, 350, 400], "Ta in a cycle": [0, 0, 0, 0, 0, 0, 0.0058], "N in a cycle": [0, 0, 0, 0, 0, 0, 0], "Ta from the precursor alone, with no sink for its carbon": [0, 0, 0, 0, 0, 0, 0], "Ta from the precursor alone, if its residues can form solids, and its carbon graphite, with no barrier": [0, 0, 0, 0, 0, 0, 0], "still_changing_in_the_last_cycle": "450 °C", "C left in broken ligands by its first dose": [0.45, 1.4, 2.0, 2.2, 6.6, 18, 20], "at_400_°C_where_the_cycles_give_no_growth": {"left_on_each_nm2": {"Ta(cyclo[CCHCHCHCH])*": 3.2, "CHCC*": 0.9, "C2*": 0.61, "O*": 0.14}, "most_limiting_step": "None was confirmed. Making Ta(cyclo[CCHCHCHCH])* → Ta* + cyclo[CCHCHCHCH]* ten times faster both ways raises the growth a few cycles later from 0.0057 to 0.051, the most of 6 tried that pile up no residue, but that gain fades. Over the last 20 of 200 more cycles the mean growth is 0.0018 with that haste, and 0.0041 without. No other step was followed so long."}}, "RPBE": {"outcomes": {"50 to 650 °C": "no growth of TaN, with solid C favoured"}, "°C": [100, 150, 200, 250, 300, 350, 400], "Ta in a cycle": [0, 0, 0, 0, 0, 0, 0], "N in a cycle": [0, 0, 0, 0, 0, 0, 0], "Ta from the precursor alone, with no sink for its carbon": [0, 0, 0, 0, 0, 0, 0], "Ta from the precursor alone, if its residues can form solids, and its carbon graphite, with no barrier": [0, 0, 0, 0, 0, 0, 0], "where_the_film_loses_almost_only_N,_which_can't_last": "575 to 600 °C", "C left in broken ligands by its first dose": [0.23, 0.47, 1.4, 4.5, 7.9, 9.7, 9.6], "at_400_°C_where_the_cycles_give_no_growth": {"left_on_each_nm2": {"CHCC*": 2.9, "Ta(cyclo[CCHCHCHCH])*": 1.4, "N*": 0.93, "CH*": 0.14}, "most_limiting_step": "The face is still slowly filling with C, of which the doses remove less than they bring."}}, "rev-vdW-DF2, if every adsorbate crowds every other": {"50 to 300 °C": "no growth of TaN, with solid C favoured", "325 °C": "no growth of TaN, with solid TaC favoured", "350 °C": "no growth of TaN", "375 to 650 °C": "no growth of TaN, with solid TaC favoured"}}, "one_simulated_cycle": {"about": "Cycle 100 of rev-vdW-DF2's simulation at 400 °C, on each nm². Only the largest amounts are given.", "doses": [{"dose": "TaCp(CO)4", "gases_given_off_less_taken_up": {}, "left_after_its_purge": {"Ta(cyclo[CCHCHCHCH])*": 3.2, "CHCC*": 0.93, "C2*": 0.19, "O*": 0.18}, "change_in_solids": {}}, {"dose": "(CH3)3CNH2", "gases_given_off_less_taken_up": {}, "left_after_its_purge": {"Ta(cyclo[CCHCHCHCH])*": 3.2, "CHCC*": 0.93, "C2*": 0.19, "O*": 0.18}, "change_in_solids": {}}]}, "simulated_window_up_to_400_°C": {"rev-vdW-DF2": "none", "r²SCAN+rVV10": "none", "optB88-vdW": "none", "RPBE": "none", "agreement": "No functional has one.", "rev-vdW-DF2, if every adsorbate crowds every other": "none"}}